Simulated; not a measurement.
{"formula": "Ti2Al", "space_group": "Cmcm", "property": "relaxed structure and formation energy", "method": {"name": "r²SCAN", "program": "dft", "known_error": "On alloys and other crystals with few anions or none in our tests, it missed measured formation enthalpies by 0.05 eV per atom and volumes by 1.5% on average. Its competing phases and elements may have used any of our builds. Put on one zero, their energies agreed within 0.13 meV per atom in nine of ten, but about one magnetic run in fifty ended in another state."}, "notes": ["A learned potential took the relaxation's first steps, and DFT finished it. No distortion of lower symmetry was looked for, except any that an order of spins or orbitals brings, so the crystal may be unstable against one.", "The hull is built from a list of measured and predicted phases of these elements, in the same method. Most of those were relaxed by a learned potential and then loosely by DFT, which in a few left the potential's cell as it was.", "In our tests the cohesive energies of 22 transition metals missed by 0.4 eV per atom on average, and a compound carries its elements' errors in proportion.", "The states at the Fermi level are averaged over about 0.1 eV.", "A label such as Ti1 counts that element's sites, in the structure's order.", "The formation energy is relative to ω-Ti (lower in r²SCAN than its usual form) and fcc Al."], "caution": "Some of these results are doubtful; see the notes after them.", "values": {"formation_energy_eV_per_atom": -0.328, "energy_above_hull_meV_per_atom": 18, "cohesive_energy_eV_per_atom": 4.65, "band_gap_eV": 0.0, "states_at_fermi_level_per_eV_per_atom": 0.59, "unenhanced_sommerfeld_coefficient_mJ_per_K2_per_mol_of_atoms": 1.4, "density_g_per_cm3": 4.08, "volume_Å3_per_atom": 16.67, "magnetic_order": "antiferromagnetic", "kind_of_order_is_decided_in_this_method": true, "net_moment_μB_per_formula_unit": 0.0, "dimensions_of_bonding": 3, "is_polar": false, "nearest_neighbours_Å": {"Ti–Al": 2.77, "Ti–Ti": 2.82}, "neighbours": {"Ti1": "6 Ti (2 at 2.82, 2 at 2.95 and 2 at 3.00 Å) and 6 Al (4 at 2.84 and 2 at 2.89 Å) [anticuboctahedron]", "Ti2": "4 Al (2 at 2.77 and 2 at 2.90 Å) and 8 Ti (2 at 2.82, 4 at 2.83 and 2 at 3.00 Å) [anticuboctahedron]", "Al": "10 Ti at 2.77 to 2.90 Å and 2 Al at 3.00 Å [anticuboctahedron]"}, "lowest_mixture_of_other_formulas": [{"formula": "Ti3Al", "space_group": "P6_3/mmc", "share_of_atoms": 0.667, "formation_energy_eV_per_atom": -0.296, "structure_is_from": "the Materials Project"}, {"formula": "TiAl", "space_group": "P4/mmm", "share_of_atoms": 0.333, "formation_energy_eV_per_atom": -0.444, "structure_is_from": "the Materials Project"}], "energy_above_that_mixture_meV_per_atom": 18}, "structure": {"cell": {"a": 2.998, "b": 14.356, "c": 4.648}, "sites": [["Ti", "4c", 0, 0.0634, 0.25], ["Ti", "4c", 0, 0.7295, 0.25], ["Al", "4c", 0, 0.3916, 0.25]], "relaxed_in": "r²SCAN", "before_relaxation": {"source": "a calculated one from the Open Quantum Materials Database", "space_group": "Cmcm", "cell": {"a": 2.965, "b": 14.369, "c": 4.648}, "sites": [["Ti", "4c", 0, 0.0651, 0.25], ["Ti", "4c", 0, 0.7286, 0.25], ["Al", "4c", 0, 0.3924, 0.25]]}}, "notes_on_the_results": {"notes": ["Another structure of this formula, one built by analogy with a form of Ti₂Ga, in space group P6_3/mmc, lies 13 meV per atom below the crystal. That structure has a formation energy of −0.340 eV per atom and 16.4 Å³ per atom, and is listed with 6 atoms in its primitive cell. On its own mesh of k-points, that structure's gap is zero in r²SCAN.", "DFT often gives a metal weak moments that the real one lacks, so this one's may not be real.", "In its magnetic order, a distortion strains the crystal by up to 0.3%, which is averaged out in the structure that is given."]}, "run_times": {"relaxation_and_ground_state": ["The learned potential PET-MAD, first guess at the structure, which DFT may not use (6 atoms): 11 s on 4 vCPUs (Intel Xeon).", "r²SCAN single point, 16 runs: from 11 s (6 atoms, 320 k-points, light settings) to 45 s (12 atoms, 160 k-points, spin-polarised, light settings) on 4 vCPUs (Intel Xeon), summing to 6.8 min.", "r²SCAN single point, 11 runs (12 atoms, spin-polarised): from 5 s (160 k-points, light settings) to 50 s (192 k-points, light settings) on 16 vCPUs, summing to 2.3 min.", "r²SCAN relaxation, 2 runs (6 atoms, 360 k-points, 6 steps): 20 to 21 s each on 4 vCPUs (Intel Xeon).", "r²SCAN relaxation (12 atoms, 200 k-points, spin-polarised, 5 steps): 13 s on 16 vCPUs (AMD EPYC).", "r²SCAN single point with band energies (12 atoms, 480 k-points, bands at 317 k-points, spin-polarised): 23 s on 16 vCPUs (AMD EPYC).", "Together these used 78 vCPU-minutes."]}}